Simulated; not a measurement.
{"formula": "K4MnRu4(CO3)8·8H2O", "space_group": "P-1", "property": "electric field gradients and quadrupole couplings", "method": {"name": "r²SCAN+U+rVV10 (U = 1.7 eV on Mn)", "program": "dft", "known_error": "In our tests on 74 crystals, none a known magnet or with a U, 83 quadrupole couplings lay typically 10% from the measured ones, but small ones can be far off, and in four salts with nearly degenerate d orbitals Fe's Mössbauer splittings were mostly 1.6 to 3 times too large."}, "notes": ["The gradients are for atoms at rest. Vzz is the tensor's principal value of largest size. A coupling is the size of eQVzz/h, for the isotope's tabulated quadrupole moment Q (Stone, IAEA, INDC(NDS)-0833, 2021). A site's number counts its element's sites in the structure's order.", "The gradients are those of the magnetic state, whose order, uneven filling of the orbitals or slight distortion can give a site a gradient or an asymmetry that the structure's symmetry forbids. Where it makes a site's atoms differ, the largest is given. An NQR line leaves out the hyperfine field of that order, which would split it.", "Our tests had no ²H. Where water or a CH₃, NH₃ or NH₄ group turns, a measured coupling is an average, and can be far smaller.", "The remaining notes are on the crystal's structure and ground state.", "r²SCAN+U+rVV10 can choose the wrong magnetic order, or give one to a crystal that really has none."], "caution": "Some of these results are doubtful; see the notes after them.", "values": {"sites": {"K1": {"Vzz_1e21_V_per_m2": -0.86, "asymmetry": 0.97, "isotope": "39K", "quadrupole_coupling_size_MHz": 1.26, "highest_NQR_line_MHz": 0.722}, "K2": {"Vzz_1e21_V_per_m2": 1.06, "asymmetry": 0.36, "isotope": "39K", "quadrupole_coupling_size_MHz": 1.55, "highest_NQR_line_MHz": 0.792}, "Mn": {"Vzz_1e21_V_per_m2": -2.38, "asymmetry": 0.63, "Vzz_axis": "at 42° to its shortest bond (to O)", "isotope": "55Mn", "quadrupole_coupling_size_MHz": 19.0, "highest_NQR_line_MHz": 5.34}, "Ru1": {"Vzz_1e21_V_per_m2": 2.58, "asymmetry": 0.75, "isotope": "101Ru", "quadrupole_coupling_size_MHz": 28.7, "highest_NQR_line_MHz": 7.89}, "Ru2": {"Vzz_1e21_V_per_m2": 1.61, "asymmetry": 0.98, "isotope": "101Ru", "quadrupole_coupling_size_MHz": 17.9, "highest_NQR_line_MHz": 4.76}, "H1": {"Vzz_1e21_V_per_m2": 2.78, "asymmetry": 0.15, "isotope": "2H", "quadrupole_coupling_size_MHz": 0.192, "highest_NQR_line_MHz": 0.151}, "H2": {"Vzz_1e21_V_per_m2": 4.2, "asymmetry": 0.1, "isotope": "2H", "quadrupole_coupling_size_MHz": 0.29, "highest_NQR_line_MHz": 0.225}, "H3": {"Vzz_1e21_V_per_m2": 3.3, "asymmetry": 0.13, "isotope": "2H", "quadrupole_coupling_size_MHz": 0.228, "highest_NQR_line_MHz": 0.178}, "H4": {"Vzz_1e21_V_per_m2": 4.11, "asymmetry": 0.09, "isotope": "2H", "quadrupole_coupling_size_MHz": 0.284, "highest_NQR_line_MHz": 0.22}, "H5": {"Vzz_1e21_V_per_m2": 3.87, "asymmetry": 0.1, "isotope": "2H", "quadrupole_coupling_size_MHz": 0.267, "highest_NQR_line_MHz": 0.207}, "H6": {"Vzz_1e21_V_per_m2": 3.62, "asymmetry": 0.1, "isotope": "2H", "quadrupole_coupling_size_MHz": 0.25, "highest_NQR_line_MHz": 0.194}, "H7": {"Vzz_1e21_V_per_m2": 3.59, "asymmetry": 0.1, "isotope": "2H", "quadrupole_coupling_size_MHz": 0.248, "highest_NQR_line_MHz": 0.193}, "H8": {"Vzz_1e21_V_per_m2": 3.55, "asymmetry": 0.1, "isotope": "2H", "quadrupole_coupling_size_MHz": 0.245, "highest_NQR_line_MHz": 0.19}, "C1": {"Vzz_1e21_V_per_m2": 2.42, "asymmetry": 0.59}, "C2": {"Vzz_1e21_V_per_m2": 2.42, "asymmetry": 0.69}, "C3": {"Vzz_1e21_V_per_m2": 2.4, "asymmetry": 0.46}, "C4": {"Vzz_1e21_V_per_m2": 2.37, "asymmetry": 0.52}, "O1": {"Vzz_1e21_V_per_m2": -14.0, "asymmetry": 0.86, "isotope": "17O", "quadrupole_coupling_size_MHz": 8.65, "highest_NQR_line_MHz": 2.34}, "O2": {"Vzz_1e21_V_per_m2": -12.9, "asymmetry": 0.85, "isotope": "17O", "quadrupole_coupling_size_MHz": 7.96, "highest_NQR_line_MHz": 2.16}, "O3": {"Vzz_1e21_V_per_m2": -11.7, "asymmetry": 0.92, "isotope": "17O", "quadrupole_coupling_size_MHz": 7.21, "highest_NQR_line_MHz": 1.93}, "O4": {"Vzz_1e21_V_per_m2": 11.6, "asymmetry": 0.98, "isotope": "17O", "quadrupole_coupling_size_MHz": 7.15, "highest_NQR_line_MHz": 1.9}, "O5": {"Vzz_1e21_V_per_m2": 11.9, "asymmetry": 0.47, "isotope": "17O", "quadrupole_coupling_size_MHz": 7.34, "highest_NQR_line_MHz": 2.12}, "O6": {"Vzz_1e21_V_per_m2": 12.0, "asymmetry": 0.24, "isotope": "17O", "quadrupole_coupling_size_MHz": 7.44, "highest_NQR_line_MHz": 2.21}, "O7": {"Vzz_1e21_V_per_m2": -12.8, "asymmetry": 0.93, "isotope": "17O", "quadrupole_coupling_size_MHz": 7.94, "highest_NQR_line_MHz": 2.12}, "O8": {"Vzz_1e21_V_per_m2": -12.5, "asymmetry": 0.85, "isotope": "17O", "quadrupole_coupling_size_MHz": 7.76, "highest_NQR_line_MHz": 2.1}, "O9": {"Vzz_1e21_V_per_m2": 12.2, "asymmetry": 0.39, "isotope": "17O", "quadrupole_coupling_size_MHz": 7.54, "highest_NQR_line_MHz": 2.2}, "O10": {"Vzz_1e21_V_per_m2": 12.0, "asymmetry": 0.23, "isotope": "17O", "quadrupole_coupling_size_MHz": 7.4, "highest_NQR_line_MHz": 2.2}, "O11": {"Vzz_1e21_V_per_m2": 11.6, "asymmetry": 0.86, "isotope": "17O", "quadrupole_coupling_size_MHz": 7.17, "highest_NQR_line_MHz": 1.94}, "O12": {"Vzz_1e21_V_per_m2": 11.7, "asymmetry": 0.17, "isotope": "17O", "quadrupole_coupling_size_MHz": 7.26, "highest_NQR_line_MHz": 2.17}, "O13": {"Vzz_1e21_V_per_m2": 11.7, "asymmetry": 0.82, "isotope": "17O", "quadrupole_coupling_size_MHz": 7.24, "highest_NQR_line_MHz": 1.97}, "O14": {"Vzz_1e21_V_per_m2": 11.9, "asymmetry": 0.33, "isotope": "17O", "quadrupole_coupling_size_MHz": 7.34, "highest_NQR_line_MHz": 2.16}, "O15": {"Vzz_1e21_V_per_m2": 12.0, "asymmetry": 0.42, "isotope": "17O", "quadrupole_coupling_size_MHz": 7.42, "highest_NQR_line_MHz": 2.16}, "O16": {"Vzz_1e21_V_per_m2": 11.8, "asymmetry": 0.36, "isotope": "17O", "quadrupole_coupling_size_MHz": 7.28, "highest_NQR_line_MHz": 2.13}}}, "structure": {"cell": {"a": 8.611, "b": 8.868, "c": 9.786, "alpha": 91.09, "beta": 109.57, "gamma": 91.75}, "sites": [["K", "2i", 0.1495, 0.8532, 0.6716], ["K", "2i", 0.1963, 0.6043, 0.2697], ["Mn", "1a", 0, 0, 0], ["Ru", "2i", 0.4571, 0.0523, 0.586], ["Ru", "2i", 0.462, 0.4507, 0.0892], ["H", "2i", 0.0214, 0.3047, 0.0709], ["H", "2i", 0.107, 0.2039, 0.6584], ["H", "2i", 0.0882, 0.3499, 0.5738], ["H", "2i", 0.1402, 0.2815, 0.9809], ["H", "2i", 0.2709, 0.5234, 0.6267], ["H", "2i", 0.3154, 0.0523, 0.9925], ["H", "2i", 0.3048, 0.9373, 0.1079], ["H", "2i", 0.3176, 0.4052, 0.5303], ["C", "2i", 0.1891, 0.973, 0.3243], ["C", "2i", 0.1889, 0.5818, 0.8711], ["C", "2i", 0.4094, 0.2412, 0.8441], ["C", "2i", 0.4567, 0.261, 0.3634], ["O", "2i", 0.0252, 0.2747, 0.6088], ["O", "2i", 0.0394, 0.2421, 0.9922], ["O", "2i", 0.0445, 0.6211, 0.8078], ["O", "2i", 0.051, 0.992, 0.2306], ["O", "2i", 0.2187, 0.0156, 0.4583], ["O", "2i", 0.2289, 0.5163, 0.9954], ["O", "2i", 0.2316, 0.4747, 0.5308], ["O", "2i", 0.2561, 0.9609, 0.0055], ["O", "2i", 0.3049, 0.908, 0.2879], ["O", "2i", 0.3026, 0.6085, 0.8125], ["O", "2i", 0.355, 0.1231, 0.7656], ["O", "2i", 0.3909, 0.2525, 0.9708], ["O", "2i", 0.4071, 0.3747, 0.2882], ["O", "2i", 0.4418, 0.2546, 0.4916], ["O", "2i", 0.4769, 0.8496, 0.6831], ["O", "2i", 0.4821, 0.3496, 0.7995]], "relaxed_in": "r²SCAN+U+rVV10 (U = 1.7 eV on Mn)", "starting_structure": "a measured one from the Crystallography Open Database"}, "ground_state": {"method": "r²SCAN+U+rVV10", "program": "dft", "energy_above_hull_meV_per_atom": 3, "magnetic_order": "ferromagnetic", "kind_of_order_is_decided_in_this_method": false}, "notes_on_the_results": {"notes": ["By Löwdin's projections, Mn's d orbitals hold 5.19 electrons, and dxy + dx²−y² − (dxz + dyz)/2 − dz² is −0.01, with z along the axis of Vzz. These counts move charge from anions to cations, so they compare only between sites with like neighbours, and to about 0.03 electron. A positive imbalance makes Vzz more positive, but uneven p orbitals, which aren't counted, often outweigh it.", "Where the asymmetry is near 1, Vzz's sign and axis say little.", "The remaining notes are on the crystal's structure and ground state.", "The magnetic order is undecided, since the lowest states are too close to rank with confidence.", "The crystal has moments on Ru, which has no U, and in our tests on such compounds the gap in r²SCAN+U+rVV10 was typically a third of HSE06's.", "The ground state leaves out spin–orbit coupling, which is strong on Ru, and can change or remove the moments, and with them the order and any gap."]}, "run_times": {"this_property": ["r²SCAN+U+rVV10 single point with electric field gradients (65 atoms, 72 k-points, spin-polarised): 3.0 min on 16 vCPUs (AMD EPYC).", "r²SCAN+U+rVV10 single point (65 atoms, 72 k-points, spin-polarised): 4.6 min on 16 vCPUs (AMD EPYC).", "Together these used 2.0 vCPU-hours."]}}